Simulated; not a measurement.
{"formula": "CuAuF5", "space_group": "C2/c", "property": "lattice thermal conductivity", "of": {"temperature_K": 600}, "method": {"name": "the phonons' Boltzmann equation with three-phonon, four-phonon and isotope scattering but none by spins, and wave-like tunnelling between branches, on forces from r²SCAN+rVV10", "program": "The DFT code, phono3py 4.13 and FourPhonon 1.3, with our own scripts for the force constants", "known_error": "In our tests near 300 K, some in PBEsol, crystals that were too anharmonic for this method or had imaginary modes came out at 0.3 to 4 times the measured value."}, "notes": ["Cu and Au are ordered here on sites with like surroundings, over which a real sample may mix them at random. The conductivity is the ordered model's. Scattering by disorder is left out, so the disordered alloy's may be several times lower, above all where it mixes unlike masses.", "The forces are those of the antiferromagnetic state that was calculated, at 0 K. Heat that the spins carry is left out, and so is their scattering of phonons. That scattering would lower the lattice's part, above all where the spins are disordered. In our test at 300 K, MnF₂, MnO and MnTe, and NiO and Fe₂O₃ with a U, came out at 0.7 to 1.4 times their measured conductivities, but Cr₂O₃ at 3.4 times.", "An element's sites are numbered in the order in which the structure lists them.", "Wavevectors q are in the reciprocal axes of the conventional cell.", "The values leave out spin–orbit coupling.", "The remaining notes are on the crystal's structure and ground state.", "Without a U, the gap in r²SCAN+rVV10 of a compound with moments on an open d shell can be several times too narrow.", "r²SCAN+rVV10 can choose the wrong magnetic order, or give one to a crystal that really has none."], "caution": "Some of these results are doubtful; see the notes after them.", "values": {"conductivity_W_per_m_K": null}, "structure": {"cell": {"a": 6.712, "b": 7.889, "c": 6.887, "beta": 92.76}, "sites": [["Cu", "4a", 0, 0, 0], ["Au", "4e", 0, 0.3803, 0.25], ["F", "4e", 0, 0.9003, 0.25], ["F", "8f", 0.127, 0.1934, 0.3938], ["F", "8f", 0.152, 0.448, 0.8937]], "relaxed_in": "r²SCAN+rVV10", "starting_structure": "a calculated one from the Alexandria database"}, "ground_state": {"method": "r²SCAN+rVV10", "program": "dft", "energy_above_hull_meV_per_atom": 59, "magnetic_order": "antiferromagnetic"}, "notes_on_the_results": {"notes": ["The conductivity isn't settled, since at 600 K the calculated widths of its phonons are on average 20.3% of their frequencies, counting none as over 100%, and we trust this perturbation theory only up to 8%. Without four-phonon scattering, whose calculated rates are unsure once they are so high, the mean width would be 9.9%. The fitted force constants give no imaginary phonon.", "Much of the heat would pass by tunnelling between modes, which this method overestimates in a crystal of weakly bound layers, chains or molecules. The solution itself came to 0.88 W/(m K), as a mean over directions. That and the figures below may be far off, and count as no values. In our tests, crystals that were too anharmonic mostly came out at 0.4 to 0.9 times their measured conductivities, but CuI at 4 times. The force constants were fitted to the forces in 50 randomly displaced supercells, with Born charges found by perturbation theory with PBEsol+U, on the crystal as relaxed in that, with a U of 7 eV on Cu.", "By direction, the solution came to 0.56 W/(m K) along a, 0.86 along b and 1.21 along c. The lowest isn't settled, since much of it is tunnelling between modes, which this method overestimates across weakly bound layers or chains. The middle principal value, 0.86, may be too high, since 75% of it is tunnelling between modes, which this method overestimates across weakly bound chains or molecules.", "The heat capacity is 3.03 MJ/(m³ K). In displacements as large as classical thermal motion's, the cubic forces are 26% of the harmonic ones. The strongest bonds set that figure, which says little of a loosely held atom. Over all the modes, most of which carry little heat, the phonons' widths are on average 20.3% of their frequencies, and would be 9.9% without four-phonon scattering. Four-phonon collisions make 37% of the scattering of those that carry the heat.", "Half of the heat is carried by phonons below 49 cm⁻¹, and nine tenths below 404, in a spectrum that reaches 626. Half is carried by free paths of over 0.67 nm, in modes that hold 3.1% of the heat capacity. Half is carried by phonons that are faster than 1.7 km/s, and half by those that live longer than 0.41 ps. These medians follow whichever modes still carry the heat, so more scattering can raise them.", "By frequency, in steps of 50 cm⁻¹ from zero, the shares of the heat are 50, 9, 9, 6, 3, 3, 4, 5, 4 and 3%, with 4% above 500. By branch, counted from the lowest at each wavevector, the first 6 carry 14, 19, 18, 2, 2 and 1%, and the other 36 together 44%.", "These are the 8 modes with the largest shares of the heat on this mesh of 490 wavevectors, each with its number of equivalent wavevectors, its frequency, speed and lifetime, and their joint share: branch 3 at q = (0, 0, 1/7), ×2, 28 cm⁻¹, 3.8 km/s, 6.0 ps, 4.0%; branch 2 at q = (1/7, 1/5, 0), ×4, 18 cm⁻¹, 2.7 km/s, 3.9 ps, 2.7%; branch 3 at q = (0, 1/5, 1/7), ×4, 35 cm⁻¹, 3.4 km/s, 2.0 ps, 2.1%; branch 3 at q = (1/7, 1/5, −1/7), ×4, 38 cm⁻¹, 3.5 km/s, 2.0 ps, 2.0%; branch 2 at q = (1/7, 0, 0), ×2, 14 cm⁻¹, 2.4 km/s, 7.2 ps, 2.0%; branch 3 at q = (1/7, 0, −1/7), ×2, 34 cm⁻¹, 3.5 km/s, 3.5 ps, 1.8%; branch 3 at q = (0, 1/5, 0), ×2, 20 cm⁻¹, 2.3 km/s, 4.7 ps, 1.5%; branch 2 at q = (0, 1/5, 1/7), ×4, 18 cm⁻¹, 1.9 km/s, 4.4 ps, 1.5%. The modes nearest Γ also stand for the longer waves that the mesh misses, so their shares, and those of the lowest frequencies, depend on the mesh. The four-phonon rates are sampled at random, so the lifetime and share of a mode that is scattered mostly that way can be far off.", "It would be 30% higher without four-phonon scattering, the same with one isotope of each element, and 1% lower by relaxation times, which treat every collision as resisting the flow. Tunnelling between modes gives 61% of it, or 0.54 W/(m K), which is left out of the shares of the heat above. Our own correction for the longest sound waves, which phono3py's mesh samples poorly, gives 4% of the conductivity. In grains of 100 nm, whose walls scatter every phonon, it is 0.86 W/(m K), or 98% as much. That includes 0.54 W/(m K) of tunnelling, which was calculated again with the walls' scattering added to the modes' widths. Of the heat in those grains, tunnelling aside, half is carried below 58 cm⁻¹ and nine tenths below 406, and the lowest three branches carry 48%. Tunnelling isn't calculated again for the mean values without four-phonon scattering and with one isotope of each element, but is held at 0.54 W/(m K).", "By the fitted force constants, the lowest optical mode at Γ is 55 cm⁻¹, moving the atoms mostly along a, with 74% of its kinetic energy on Au and 26% on F (13% on F2 and 11% on F3); and the lowest mode of the waves that double the cell, at q = (1/2, 1/2, 1/2), is 28 cm⁻¹, with 64% of its kinetic energy on Au and 29% on F (18% on F3). Under 40 cm⁻¹ the fit can be off by tens of cm⁻¹, and can hide a weak instability. A mode can be low because its atoms are heavy, so these shares needn't show which atom is held most loosely.", "At 600 K its phonons are strongly damped. Heat then also shifts their frequencies, which is left out, and can change the value by a third or more.", "A separate calculation of its harmonic spectrum, by frozen waves, found no imaginary mode at its own wavevectors.", "The remaining notes are on the crystal's structure and ground state.", "Another structure of this formula, a measured one (COD 1510115) in space group P-1, lies 56 meV per atom below the crystal."]}, "run_times": {"this_property": ["Drawing of randomly displaced supercells: 2 s on 4 vCPUs (Intel Xeon).", "r²SCAN+rVV10 single point, 54 runs (spin-polarised): from 27 s (112 atoms, 4 k-points) to 6.6 min (140 atoms, 12 k-points) on 16 vCPUs, summing to 79 min.", "PBEsol+U single point, 2 runs (28 atoms, 36 k-points, spin-polarised): 23 to 40 s each on 4 vCPUs (Intel Xeon).", "PBEsol+U search for the lowest filling of the orbitals (28 atoms, 8 k-points, spin-polarised, light settings): 51 s on 4 vCPUs (Intel Xeon).", "PBEsol+U relaxation, 3 runs (28 atoms, spin-polarised): from 25 s (36 k-points, 2 steps) to 56 s (36 k-points, 11 steps) on 16 vCPUs (Intel Xeon), summing to 2.2 min.", "PBEsol+U single point with band energies, 2 runs (28 atoms, 96 k-points, spin-polarised): 27 s (bands at 14 k-points) and 44 s (bands at 72 k-points) on 16 vCPUs (Intel Xeon).", "PBEsol+U DFPT permittivity and Born charges with their ground state (28 atoms, 36 k-points, further k-points of its own for the field's response, spin-polarised): 65 s on 16 vCPUs (AMD EPYC).", "phono3py and FourPhonon, phonon Boltzmann transport with three-phonon scattering and randomly sampled four-phonon processes, after a fit of force constants to given forces (14 atoms, 490 three-phonon q-points): 7.3 min on 16 vCPUs (AMD EPYC).", "Together these used 24 vCPU-hours."]}}